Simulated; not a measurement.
{"series": "GaN with n Zn on cation sites and n Ge on cation sites, in a cell of 48 formula units, stress-free", "what_changes": "the number n", "about": "These values are gathered from the members' own records, and the series may have further members that aren't given here. A pair of members is compared in the methods that have both. The methods disagree on it if two put it in opposite orders, each by more than any stated margin, and it's otherwise too close to tell if one is within that margin. Signs are counted likewise. A percentage is null where the mean size is within the margin. Agreement between methods doesn't show that they're right.", "quantities": [{"quantity": "the rock salt phase's energy over the wurtzite phase's, in meV per formula unit", "methods_and_checks": ["DFT, from structures that the learned potential PET-MAD proposed. Each semilocal functional has its own relaxations, and any other method is a single point on those of r²SCAN+rVV10. Rock salt's cations are always quasi-random. The nearest checks against measurements follow, for r²SCAN+rVV10. The dopant's share past which rock salt is lower than wurtzite, against where it first appears in films: 33% off on 4 values (mark 25%). This missed our marks. It's 49% against 35 to 40% in AlScN, 37% against 58% in ZnMgO, and 19% against 30% in AlCrN."], "members": [{"member": "n = 0 (Ga48N48)", "r²SCAN+rVV10": 891.3, "r²SCAN": 947.1, "PBEsol": 860.5, "LDA": 880.6, "HSE06": 955.1, "RPA@r²SCAN": 882.7}, {"member": "n = 2 (Ga44Zn2Ge2N48)", "r²SCAN+rVV10": 874.8, "r²SCAN": 930.0, "PBEsol": 842.0, "LDA": 861.7, "HSE06": 938.1}, {"member": "n = 4 (Ga40Zn4Ge4N48)", "r²SCAN+rVV10": 834.5, "r²SCAN": 889.6, "PBEsol": 801.7, "LDA": 820.2, "HSE06": 897.1}, {"member": "n = 6 (Ga36Zn6Ge6N48)", "r²SCAN+rVV10": 812.3, "r²SCAN": 867.1, "PBEsol": 777.7, "LDA": 795.5, "HSE06": 874.8}, {"member": "n = 8 (Ga32Zn8Ge8N48)", "r²SCAN+rVV10": 803.3, "r²SCAN": 857.7, "PBEsol": 767.1, "LDA": 784.8, "HSE06": 865.6}, {"member": "n = 12 (Ga24Zn12Ge12N48)", "r²SCAN+rVV10": 765.4, "r²SCAN": 818.6, "PBEsol": 728.0, "LDA": 745.1, "HSE06": 825.6}], "agreement": {"margin": 2.0, "all methods": {"on_each_member's_sign": {"agree": 6, "disagree": 0}, "on_each_pair's_order": {"agree": 15, "disagree": 0}}, "r²SCAN against r²SCAN+rVV10": {"on_each_member's_sign": {"agree": 6, "disagree": 0}, "on_each_pair's_order": {"agree": 15, "disagree": 0}, "mean_difference": 54.8, "mean_absolute_difference_as_percent_of_the_mean_size": 6.6, "mean_absolute_difference_in_changes_between_members_as_percent_of_their_mean_size": 1.8}, "PBEsol against r²SCAN+rVV10": {"on_each_member's_sign": {"agree": 6, "disagree": 0}, "on_each_pair's_order": {"agree": 15, "disagree": 0}, "mean_difference": -34.1, "mean_absolute_difference_as_percent_of_the_mean_size": 4.1, "mean_absolute_difference_in_changes_between_members_as_percent_of_their_mean_size": 5.2}, "LDA against r²SCAN+rVV10": {"on_each_member's_sign": {"agree": 6, "disagree": 0}, "on_each_pair's_order": {"agree": 15, "disagree": 0}, "mean_difference": -15.6, "mean_absolute_difference_as_percent_of_the_mean_size": 1.9, "mean_absolute_difference_in_changes_between_members_as_percent_of_their_mean_size": 7.7}, "HSE06 against r²SCAN+rVV10": {"on_each_member's_sign": {"agree": 6, "disagree": 0}, "on_each_pair's_order": {"agree": 15, "disagree": 0}, "mean_difference": 62.5, "mean_absolute_difference_as_percent_of_the_mean_size": 7.5, "mean_absolute_difference_in_changes_between_members_as_percent_of_their_mean_size": 2.4}}}, {"quantity": "the wurtzite phase's gap, in eV", "methods_and_checks": ["DFT, from structures that the learned potential PET-MAD proposed. Each semilocal functional has its own relaxations, and any other method is a single point on those of r²SCAN+rVV10. The gap counts a defect's level. The nearest checks against measurements follow. The HSE06 gap, against AlScN, AlBN, AlYN and ZnMgO films: 12% off on 13 values (mark 10%); the changes are 39% off; 7 of 8 go the right way. This missed our marks."], "members": [{"member": "n = 0 (Ga48N48)", "r²SCAN+rVV10": 2.37, "r²SCAN": 2.36, "PBEsol": 1.89, "LDA": 2.13, "HSE06": 3.26, "G₀W₀@r²SCAN": 3.6}, {"member": "n = 2 (Ga44Zn2Ge2N48)", "r²SCAN+rVV10": 2.11, "r²SCAN": 2.1, "PBEsol": 1.64, "LDA": 1.87, "HSE06": 3.03}, {"member": "n = 4 (Ga40Zn4Ge4N48)", "r²SCAN+rVV10": 1.73, "r²SCAN": 1.73, "PBEsol": 1.28, "LDA": 1.49, "HSE06": 2.66}, {"member": "n = 6 (Ga36Zn6Ge6N48)", "r²SCAN+rVV10": 1.31, "r²SCAN": 1.31, "PBEsol": 0.89, "LDA": 1.07, "HSE06": 2.25}, {"member": "n = 8 (Ga32Zn8Ge8N48)", "r²SCAN+rVV10": 1.22, "r²SCAN": 1.22, "PBEsol": 0.8, "LDA": 0.99, "HSE06": 2.17}, {"member": "n = 12 (Ga24Zn12Ge12N48)", "r²SCAN+rVV10": 1.02, "r²SCAN": 1.02, "PBEsol": 0.62, "LDA": 0.8, "HSE06": 1.97}], "agreement": {"margin": 0.03, "all methods": {"on_each_member's_sign": {"agree": 6, "disagree": 0}, "on_each_pair's_order": {"agree": 15, "disagree": 0}}, "r²SCAN against r²SCAN+rVV10": {"on_each_member's_sign": {"agree": 6, "disagree": 0}, "on_each_pair's_order": {"agree": 15, "disagree": 0}, "mean_difference": -0.00333, "mean_absolute_difference_as_percent_of_the_mean_size": 0.2, "mean_absolute_difference_in_changes_between_members_as_percent_of_their_mean_size": 0.8}, "PBEsol against r²SCAN+rVV10": {"on_each_member's_sign": {"agree": 6, "disagree": 0}, "on_each_pair's_order": {"agree": 15, "disagree": 0}, "mean_difference": -0.44, "mean_absolute_difference_as_percent_of_the_mean_size": 27.0, "mean_absolute_difference_in_changes_between_members_as_percent_of_their_mean_size": 5.9}, "LDA against r²SCAN+rVV10": {"on_each_member's_sign": {"agree": 6, "disagree": 0}, "on_each_pair's_order": {"agree": 15, "disagree": 0}, "mean_difference": -0.235, "mean_absolute_difference_as_percent_of_the_mean_size": 14.4, "mean_absolute_difference_in_changes_between_members_as_percent_of_their_mean_size": 1.3}, "HSE06 against r²SCAN+rVV10": {"on_each_member's_sign": {"agree": 6, "disagree": 0}, "on_each_pair's_order": {"agree": 15, "disagree": 0}, "mean_difference": 0.93, "mean_absolute_difference_as_percent_of_the_mean_size": 57.2, "mean_absolute_difference_in_changes_between_members_as_percent_of_their_mean_size": 4.1}}}, {"quantity": "the barrier to uniform reversal by the layered hexagonal structure, in meV per formula unit", "methods_and_checks": ["DFT, from structures that the learned potential PET-MAD proposed. Each semilocal functional has its own relaxations, and any other method is a single point on those of r²SCAN+rVV10. A barrier is its top over the starting state, so it leaves out the larger climb from any lower structure on the way. Barriers have no measured values. The nearest checks against measurements follow, for r²SCAN+rVV10. The steepest slope of a uniform reversal's energy against its polarisation, in stress-free cells, against alloy films' coercive fields: 4.0 times as large on 9 values (mark 50%). This missed our marks. In clamped AlScN it's 6 times. Films switch by nuclei and moving walls. That slope's relative changes, against those of coercive fields: the changes are 39% off; 12 of 14 go the right way. This met our marks."], "members": [{"member": "n = 0 (Ga48N48)", "r²SCAN+rVV10": 490.2, "r²SCAN": 495.4, "PBEsol": 468.1, "LDA": 487.0, "HSE06": 489.7, "RPA@r²SCAN": 488.3}, {"member": "n = 2 (Ga44Zn2Ge2N48)", "r²SCAN+rVV10": 480.5, "r²SCAN": 486.0, "PBEsol": 457.1, "LDA": 475.3, "HSE06": 481.0}, {"member": "n = 4 (Ga40Zn4Ge4N48)", "r²SCAN+rVV10": 455.0, "r²SCAN": 461.2, "PBEsol": 431.2, "LDA": 448.1, "HSE06": 456.6}, {"member": "n = 6 (Ga36Zn6Ge6N48)", "r²SCAN+rVV10": 451.5, "r²SCAN": 457.7, "PBEsol": 426.5, "LDA": 443.2, "HSE06": 453.7}, {"member": "n = 8 (Ga32Zn8Ge8N48)", "r²SCAN+rVV10": 460.3, "r²SCAN": 466.4, "PBEsol": 433.5, "LDA": 450.3, "HSE06": 463.3}, {"member": "n = 12 (Ga24Zn12Ge12N48)", "r²SCAN+rVV10": 457.6, "r²SCAN": 463.7, "PBEsol": 428.8, "LDA": 445.5, "HSE06": 461.4}], "agreement": {"margin": 2.0, "all methods": {"on_each_member's_sign": {"agree": 6, "disagree": 0}, "on_each_pair's_order": {"agree": 13, "disagree": 1, "too_close_to_tell": 1}}, "r²SCAN against r²SCAN+rVV10": {"on_each_member's_sign": {"agree": 6, "disagree": 0}, "on_each_pair's_order": {"agree": 15, "disagree": 0}, "mean_difference": 5.88, "mean_absolute_difference_as_percent_of_the_mean_size": 1.3, "mean_absolute_difference_in_changes_between_members_as_percent_of_their_mean_size": 2.6}, "PBEsol against r²SCAN+rVV10": {"on_each_member's_sign": {"agree": 6, "disagree": 0}, "on_each_pair's_order": {"agree": 14, "disagree": 1}, "mean_difference": -25.0, "mean_absolute_difference_as_percent_of_the_mean_size": 5.4, "mean_absolute_difference_in_changes_between_members_as_percent_of_their_mean_size": 16.5}, "LDA against r²SCAN+rVV10": {"on_each_member's_sign": {"agree": 6, "disagree": 0}, "on_each_pair's_order": {"agree": 14, "disagree": 1}, "mean_difference": -7.62, "mean_absolute_difference_as_percent_of_the_mean_size": 1.6, "mean_absolute_difference_in_changes_between_members_as_percent_of_their_mean_size": 22.1}, "HSE06 against r²SCAN+rVV10": {"on_each_member's_sign": {"agree": 6, "disagree": 0}, "on_each_pair's_order": {"agree": 14, "disagree": 0, "too_close_to_tell": 1}, "mean_difference": 1.77, "mean_absolute_difference_as_percent_of_the_mean_size": 0.4, "mean_absolute_difference_in_changes_between_members_as_percent_of_their_mean_size": 10.9}}}, {"quantity": "the barrier on the lowest free path found, in meV per formula unit", "methods_and_checks": ["DFT, from structures that the learned potential PET-MAD proposed. Each semilocal functional has its own relaxations, and any other method is a single point on those of r²SCAN+rVV10. A barrier is its top over the starting state, so it leaves out the larger climb from any lower structure on the way. On a free path the rows of atoms needn't reverse in step, so its barrier depends on the cell's size. The main method is r²SCAN+rVV10. The other methods have only the saddle that is highest in the main one. Barriers have no measured values. The nearest checks against measurements follow, for r²SCAN+rVV10. The steepest slope of a uniform reversal's energy against its polarisation, in stress-free cells, against alloy films' coercive fields: 4.0 times as large on 9 values (mark 50%). This missed our marks. In clamped AlScN it's 6 times. Films switch by nuclei and moving walls. That slope's relative changes, against those of coercive fields: the changes are 39% off; 12 of 14 go the right way. This met our marks."], "members": [{"member": "n = 0 (Ga48N48)", "r²SCAN+rVV10": 126.2, "r²SCAN": 120.0, "PBEsol": 118.5, "LDA": 126.6, "HSE06": 116.4}, {"member": "n = 2 (Ga44Zn2Ge2N48)", "r²SCAN+rVV10": 121.3, "r²SCAN": 115.2, "PBEsol": 113.1, "LDA": 120.8, "HSE06": 111.9}, {"member": "n = 4 (Ga40Zn4Ge4N48)", "r²SCAN+rVV10": 114.0, "r²SCAN": 107.9, "PBEsol": 106.7, "LDA": 114.4, "HSE06": 104.2}, {"member": "n = 6 (Ga36Zn6Ge6N48)", "r²SCAN+rVV10": 110.7, "r²SCAN": 104.5, "PBEsol": 103.7, "LDA": 111.3, "HSE06": 100.5}, {"member": "n = 8 (Ga32Zn8Ge8N48)", "r²SCAN+rVV10": 108.2, "r²SCAN": 103.0, "PBEsol": 101.3, "LDA": 107.8, "HSE06": 100.7}, {"member": "n = 12 (Ga24Zn12Ge12N48)", "r²SCAN+rVV10": 116.0, "r²SCAN": 111.2, "PBEsol": 108.5, "LDA": 115.2, "HSE06": 108.5}], "agreement": {"margin": 2.0, "all methods": {"on_each_member's_sign": {"agree": 6, "disagree": 0}, "on_each_pair's_order": {"agree": 13, "disagree": 0, "too_close_to_tell": 2}}, "r²SCAN against r²SCAN+rVV10": {"on_each_member's_sign": {"agree": 6, "disagree": 0}, "on_each_pair's_order": {"agree": 13, "disagree": 0, "too_close_to_tell": 2}, "mean_difference": -5.77, "mean_absolute_difference_as_percent_of_the_mean_size": 5.0, "mean_absolute_difference_in_changes_between_members_as_percent_of_their_mean_size": 8.1}, "PBEsol against r²SCAN+rVV10": {"on_each_member's_sign": {"agree": 6, "disagree": 0}, "on_each_pair's_order": {"agree": 14, "disagree": 0, "too_close_to_tell": 1}, "mean_difference": -7.43, "mean_absolute_difference_as_percent_of_the_mean_size": 6.4, "mean_absolute_difference_in_changes_between_members_as_percent_of_their_mean_size": 7.1}, "LDA against r²SCAN+rVV10": {"on_each_member's_sign": {"agree": 6, "disagree": 0}, "on_each_pair's_order": {"agree": 14, "disagree": 0, "too_close_to_tell": 1}, "mean_difference": -0.05, "mean_absolute_difference_as_percent_of_the_mean_size": 0.4, "mean_absolute_difference_in_changes_between_members_as_percent_of_their_mean_size": 8.5}, "HSE06 against r²SCAN+rVV10": {"on_each_member's_sign": {"agree": 6, "disagree": 0}, "on_each_pair's_order": {"agree": 13, "disagree": 0, "too_close_to_tell": 2}, "mean_difference": -9.03, "mean_absolute_difference_as_percent_of_the_mean_size": 7.8, "mean_absolute_difference_in_changes_between_members_as_percent_of_their_mean_size": 16.8}}}, {"quantity": "the polarisation that reverses by the layered hexagonal structure, in μC/cm²", "methods_and_checks": ["DFT, from structures that the learned potential PET-MAD proposed. Each semilocal functional has its own relaxations, and any other method is a single point on those of r²SCAN+rVV10. The nearest checks against measurements follow, for r²SCAN+rVV10. The polarisation, against the remanent one of AlScN, AlBN, AlYN, AlGdN, GaScN and ZnMgO films: 7% off on 15 values (mark 10%); the changes are 37% off; 6 of 6 go the right way. This met our marks."], "members": [{"member": "n = 0 (Ga48N48)", "r²SCAN+rVV10": 134.2, "r²SCAN": 133.5, "PBEsol": 133.7, "LDA": 136.6}, {"member": "n = 2 (Ga44Zn2Ge2N48)", "r²SCAN+rVV10": 134.3, "r²SCAN": 133.6, "PBEsol": 133.9, "LDA": 136.7}, {"member": "n = 4 (Ga40Zn4Ge4N48)", "r²SCAN+rVV10": 134.2, "r²SCAN": 133.5, "PBEsol": 133.8, "LDA": 136.6}, {"member": "n = 6 (Ga36Zn6Ge6N48)", "r²SCAN+rVV10": 134.3, "r²SCAN": 133.6, "PBEsol": 133.9, "LDA": 136.7}, {"member": "n = 8 (Ga32Zn8Ge8N48)", "r²SCAN+rVV10": 134.5, "r²SCAN": 133.8, "PBEsol": 134.1, "LDA": 137.0}, {"member": "n = 12 (Ga24Zn12Ge12N48)", "r²SCAN+rVV10": 134.5, "r²SCAN": 133.8, "PBEsol": 134.1, "LDA": 137.0}], "agreement": {"margin": 0.3, "all methods": {"on_each_member's_sign": {"agree": 6, "disagree": 0}, "on_each_pair's_order": {"agree": 0, "disagree": 0, "too_close_to_tell": 15}}, "r²SCAN against r²SCAN+rVV10": {"on_each_member's_sign": {"agree": 6, "disagree": 0}, "on_each_pair's_order": {"agree": 0, "disagree": 0, "too_close_to_tell": 15}, "mean_difference": -0.7, "mean_absolute_difference_as_percent_of_the_mean_size": 0.5, "mean_absolute_difference_in_changes_between_members_as_percent_of_their_mean_size": null}, "PBEsol against r²SCAN+rVV10": {"on_each_member's_sign": {"agree": 6, "disagree": 0}, "on_each_pair's_order": {"agree": 0, "disagree": 0, "too_close_to_tell": 15}, "mean_difference": -0.417, "mean_absolute_difference_as_percent_of_the_mean_size": 0.3, "mean_absolute_difference_in_changes_between_members_as_percent_of_their_mean_size": null}, "LDA against r²SCAN+rVV10": {"on_each_member's_sign": {"agree": 6, "disagree": 0}, "on_each_pair's_order": {"agree": 0, "disagree": 0, "too_close_to_tell": 15}, "mean_difference": 2.43, "mean_absolute_difference_as_percent_of_the_mean_size": 1.8, "mean_absolute_difference_in_changes_between_members_as_percent_of_their_mean_size": null}}}]}